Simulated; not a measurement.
{"formula": "Ga2SnGeS6", "space_group": "Fdd2", "property": "the gap in a hybrid that is tuned to an exact condition in this crystal", "method": {"name": "an optimally tuned hybrid, starting from the crystal as relaxed in r²SCAN+rVV10", "program": "Our DFT code; Quantum ESPRESSO 7.5 and the patched development version 8.0dev_s227 for the tuning; Wannier90 4.0.3", "run_in": "an optimally tuned hybrid with spin–orbit coupling", "in_general": "It is a PBE-based variant of Wing et al.'s hybrid (arXiv:2012.03278). Exact exchange has a share 1/ε∞ at long range. At short range it is tuned until removing an electron from a valence Wannier function costs its level's depth. Elements beyond Ni bring spin–orbit coupling. On 16 simple solids' measured cells, ours missed measured gaps by 0.13 eV on average, 0.4 at worst, allowing for omitted zero-point motion. Quantum ESPRESSO gives the energies, Wannier90 the function, pydefect the images' term and our DFT code the bands. Our own scripts find the share and the function's level and spread, and take spin–orbit coupling and off-mesh edges from a simpler hybrid.", "caveats": ["With r²SCAN's permittivity in place of a hybrid's, this version's gaps lay 0.1 eV under the published method's on average in 16 solids, and 0.3 eV under at most."]}, "notes": ["The crystal as relaxed in r²SCAN+rVV10 was calculated, with no atom moved, in a hybrid based on PBE whose share of exact exchange changes smoothly with the distance between electrons, from one value to another, and is half-way at 1.3 Å. That distance, set by a range parameter of 0.2 per bohr, is held fixed. Quantum ESPRESSO and Wannier90 tuned the share, and our DFT code gave the bands."], "structure": {"cell": {"a": 7.167, "b": 45.27, "c": 11.646}, "sites": [["Ga", "16b", 0.0075, 0.1844, 0], ["Ga", "16b", 0.0268, 0.1336, 0.2306], ["Sn", "16b", 0.04, 0.3256, 0.0976], ["Ge", "8a", 0, 0, 0.3129], ["Ge", "8a", 0, 0, 0.8022], ["S", "16b", -0.0021, 0.0397, 0.2031], ["S", "16b", 0.0135, 0.3695, 0.924], ["S", "16b", -0.0049, 0.1441, 0.8933], ["S", "16b", 0.0074, 0.2544, 0.1773], ["S", "16b", 0.0172, 0.0392, 0.6861], ["S", "16b", 0.0923, 0.1809, 0.1857]], "relaxed_in": "r²SCAN+rVV10", "starting_structure": "a calculated one from the Materials Project"}, "values": {"band_gap_by_the_optimally_tuned_hybrid_in_eV": 2.66, "excess_of_the_least_direct_gap_over_the_band_gap_by_the_optimally_tuned_hybrid_in_eV": 0, "tuned_share_of_exact_exchange_at_short_range_in_%": 30.1, "spread_of_the_Wannier_function_that_it's_tuned_on_in_Å²": 2.21}, "notes_on_the_results": {"notes": ["At long range the share is 16.2%, the inverse of the electronic permittivity, which by perturbation theory in r²SCAN is 6.16, the mean of the principal values 5.44, 6.31 and 6.73.", "The share at short range was tuned on a Wannier function of the topmost isolated valence bands (19 per formula unit). Of the functions nearest to S, which make up 85% of the levels near the valence top, it had the highest mean level in a first trial. Its centre is at S, and its spread is 2.21 Å².", "In exact theory, taking an electron out of the highest filled level costs just that level's depth. A solid's bands are too spread out to show whether a hybrid obeys this, so it is asked of the function. In a cell of 120 atoms, with 0.20 eV added for the hole's periodic images, taking the electron out cost 0.08 eV more than the depth at a share of 26%, and within 0.01 eV of the depth at a share of 30%. A straight line through those gives the tuned share, 30.1%. An error of a tenth in the images' term would move that by 1.0 points.", "Band gap in the tuned hybrid, with spin–orbit coupling: 2.66 eV, direct, at Γ. Without the coupling the band gap is the same."]}, "run_times": {"this_calculation": ["Our DFT code, r²SCAN DFPT permittivity and Born charges with their ground state (40 atoms, 21 k-points, further k-points of its own for the field's response): 5.2 min on 16 vCPUs (Intel Xeon).", "pydefect, image-charge correction: 3 s on 4 vCPUs (AMD EPYC).", "Our DFT code, PBE0 single point with band energies (40 atoms, 9 k-points, bands at 4 k-points): 3.0 min on 32 vCPUs (AMD EPYC).", "Our DFT code, range-separated hybrid single point (40 atoms, 9 k-points): 5.1 min on 32 vCPUs (Intel Xeon).", "Our DFT code, r²SCAN+SOC single point with band energies (40 atoms, 9 k-points, with a search for the band edges over many further k-points): 75 s on 16 vCPUs (Intel Xeon).", "Our DFT code, PBE0+SOC single point (40 atoms, 9 k-points): 68 min on 32 vCPUs (Intel Xeon)."]}}